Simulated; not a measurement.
{"formula": "AgBi2Se3Cl", "space_group": "P2_1/m", "property": "point defect", "of": {"defect": "Er on Bi's site", "site": ["Bi", "2e", 0.1912, 0.25, 0.9329]}, "method": {"name": "HSE06 supercell at one k-point, with the atoms held where r²SCAN+rVV10 left them after a search in PBEsol, and corrected for its size, with the 4f electrons of Er held in the core, as many as Er³⁺ has", "program": "VASP 6.6.1, with our DFT code for the band gap and the permittivities, and pydefect 0.10.1 for the correction", "known_error": "This sort of defect wasn't checked systematically, but donors' levels deeper than 0.1 eV were 0.3 eV from measured ones on average, and anion vacancies' 0.5 eV; any level at which the 4f shell of Er gains or loses an electron is missing, and so is any charge that needs one."}, "notes": ["Charges from +2 to −2 were calculated, in a supercell of 56 atoms whose images lie 11.5 Å apart. There, at one mean-value k-point, away from Γ, VASP relaxed 16 defect structures with PBEsol, and then, with r²SCAN+rVV10, the best at each charge that the defect held. A relaxation stops, often at its first step in the second functional, once it is predicted to gain under 4 meV more in the first or 8 meV in the second, and that gain is counted. One that runs out of steps may have up to 50 meV left. The size correction (after Kumagai and Oba) uses a static permittivity of 21 to 115 by axis. Of two sites it is on the one that is lowest at a charge of 0, by 0.45 eV in PBEsol. Its other charges were started only there, and on another site its levels may differ.", "The 4f electrons of Er are held in the core, so any band edge, level or trapping that they would bring is left out.", "An electron that might trap itself beside it wasn't sought. Only the nearest neighbours are listed, so longer bonds may be left out.", "The remaining notes are on the crystal's structure and ground state.", "r²SCAN+rVV10 puts Cu's and Ag's filled d levels too high, so such a compound's gap is typically 0.6 to 1.1 eV too narrow, and can close.", "With spin–orbit coupling a gap in r²SCAN+rVV10 is usually too narrow, so it needn't be nearer the real one than the gap without."], "structure": {"cell": {"a": 8.025, "b": 4.105, "c": 11.145, "beta": 104.13}, "sites": [["Ag", "2e", 0.0488, 0.25, 0.4136], ["Bi", "2e", 0.1912, 0.25, 0.9329], ["Bi", "2e", 0.5334, 0.25, 0.3425], ["Se", "2e", 0.0458, 0.25, 0.151], ["Se", "2e", 0.2024, 0.25, 0.6649], ["Se", "2e", 0.69, 0.25, 0.5884], ["Cl", "2e", 0.5948, 0.25, 0.9021]], "relaxed_in": "r²SCAN+rVV10", "starting_structure": "a measured one from the Crystallography Open Database"}, "values": {"host_band_gap_eV": 1.1, "stable_charges": [0], "transition_levels": []}, "ground_state": {"method": "r²SCAN+rVV10", "program": "our DFT code", "energy_above_hull_meV_per_atom": 0, "magnetic_order": "none"}, "notes_on_the_results": {"notes": ["VASP then ran HSE06 on one of the defect's structures and on the perfect cell, with the atoms held. Those are the states that were stable in r²SCAN or might become so, and the hybrid hasn't tested any other charge. The valence-band top is the perfect cell's highest level, moved by r²SCAN's step from its k-point to the true top, and the gap of 1.1 eV is HSE06's by our DFT code. These values leave out spin–orbit coupling, which narrows the ground state's gap by 0.23 eV.", "The defect is neutral at every Fermi level, with no level found in the gap. No positive state was found to be stable in the gap. No negative state was found to be stable in the gap.", "Counting from the valence-band top, the study from r²SCAN+rVV10's energies, in the same gap, has no level in the gap.", "At a charge of 0, it has 3 Cl at 2.64 to 2.76 Å and 4 Se at 2.94 to 3.02 Å, where Bi had 4 Se at 2.80 to 3.01 Å and 3 Cl at 3.00 to 3.34 Å, and lies 0.4 Å off the site."]}, "run_times": {"this_property": ["Our DFT code, r²SCAN single point (14 atoms, 30 k-points): 15 s on 4 vCPUs (AMD EPYC).", "Our DFT code, r²SCAN single point (14 atoms, 120 k-points): 10 s on 16 vCPUs (AMD EPYC).", "Our DFT code, r²SCAN single point with band energies, 2 runs (14 atoms, 70 k-points): 16 s (bands at 79 k-points) and 20 s (bands at 134 k-points) on 16 vCPUs (AMD EPYC).", "Our DFT code, r²SCAN single point with band energies, 3 runs (14 atoms, 70 k-points): from 20 s (bands at 5 k-points) to 22 s (bands at 10 k-points) on 4 vCPUs (AMD EPYC), summing to 63 s.", "Our DFT code, HSE06 single point with band energies (14 atoms, 48 k-points, bands at 6 k-points): 5.1 min on 16 vCPUs (AMD EPYC).", "Our DFT code, HSE06 single point (14 atoms, 48 k-points): 3.6 min on 16 vCPUs (AMD EPYC).", "Our DFT code, r²SCAN single point with band energies (14 atoms, 70 k-points, bands at 4 k-points): 19 s on 4 vCPUs (AMD EPYC).", "Our DFT code, r²SCAN DFPT Γ-point phonons, permittivity and Born charges with their ground state (14 atoms, 70 k-points, 270-point k-mesh for the density and further k-points of its own for the field's response): 5.3 min on 16 vCPUs (AMD EPYC).", "Our DFT code, r²SCAN DFPT Γ-point phonons with their ground state (14 atoms, 240 k-points): 2.6 min on 16 vCPUs (AMD EPYC).", "pydefect, finite-size charge corrections, 12 runs: 2 to 4 s each on 4 vCPUs, summing to 37 s.", "Its runs, timed or not, include those on the perfect crystal, and the semilocal search for the defect's structures."]}}